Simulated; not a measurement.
{"formula": "CaYPdPt", "space_group": "Amm2", "property": "electric field gradients and quadrupole couplings", "method": {"name": "r²SCAN", "program": "our DFT code", "known_error": "These runs use's own PAW data, which differ from the ground state's."}, "notes": ["The gradients are for atoms at rest. Vzz is the tensor's principal value of largest size. A coupling is the size of eQVzz/h, for the isotope's tabulated quadrupole moment Q (Stone, IAEA, INDC(NDS)-0833, 2021).", "Spin–orbit coupling is left out, which can move the gradients at and beside Pt. In our tests it moved some heavy elements' by next to nothing, and Bi's in Bi₂Se₃ by over half.", "We haven't compared a gradient at Pt with measurement, so the known error doesn't cover it."], "caution": "Some of these results are doubtful; see the notes after them.", "structure": {"cell": {"a": 4.338, "b": 3.847, "c": 10.79}, "sites": [["Ca", "2a", 0, 0, 0], ["Y", "2b", 0.5, 0, 0.2791], ["Pd", "2b", 0.5, 0, 0.5612], ["Pt", "2a", 0, 0, 0.7256]], "relaxed_in": "r²SCAN", "starting_structure": "a calculated one from the Alexandria database"}, "values": {"sites": {"Ca": {"Vzz_1e21_V_per_m2": -0.89, "asymmetry": 0.36, "isotope": "43Ca", "quadrupole_coupling_size_MHz": 0.875, "highest_NQR_line_MHz": 0.185}, "Y": {"Vzz_1e21_V_per_m2": 3.77, "asymmetry": 0.62}, "Pd": {"Vzz_1e21_V_per_m2": 4.8, "asymmetry": 0.94, "isotope": "105Pd", "quadrupole_coupling_size_MHz": 76.6, "highest_NQR_line_MHz": 20.5}, "Pt": {"Vzz_1e21_V_per_m2": 16.7, "asymmetry": 0.02, "Vzz_axis": "along b"}}}, "ground_state": {"method": "r²SCAN", "program": "our DFT code", "energy_above_hull_meV_per_atom": 20, "magnetic_order": "none"}, "notes_on_the_results": {"notes": ["By Löwdin's projections in our DFT code, Pt's d orbitals hold 9.14 electrons, and dxy + dx²−y² − (dxz + dyz)/2 − dz² is −0.02, with z along the axis of Vzz. These counts move charge from anions to cations, so they compare only between sites with like neighbours, and to about 0.03 electron. A positive imbalance makes Vzz more positive, but uneven p orbitals, which aren't counted, often outweigh it.", "The gradient at Pd and Pt is what is left of large parts that cancel. In our repeats of gradients over 0.3 × 10²¹ V/m² that passed our other checks, our DFT code's and VASP's sizes differed by over a quarter at 3 of 36 sites of Pd.", "At Ca, Y and Pd, a coarser mesh of k-points may change the gradient by up to a quarter, or by 0.04 × 10²¹ V/m² where it is small.", "Where the asymmetry is near 1, Vzz's sign and axis say little."]}, "run_times": {"this_property": ["Our DFT code, r²SCAN single point with electric field gradients (4 atoms, 11,172 k-points): 3.4 min on 4 vCPUs (Intel Xeon).", "Our DFT code, r²SCAN single point with electric field gradients on a coarser k-mesh as a check (4 atoms, 4,680 k-points): 2.7 min on 4 vCPUs (Intel Xeon).", "Our DFT code, r²SCAN single point (4 atoms, 2,352 k-points): 50 s on 4 vCPUs (AMD EPYC).", "Together these used 28 vCPU-minutes."]}}